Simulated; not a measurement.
{"formula": "Sr3Sn2O7", "space_group": "I4/mmm", "property": "electronic permittivity and Born charges", "method": {"name": "HSE06 perturbation theory, with the ions held, on the structure from r²SCAN", "program": "dft", "known_error": "In our tests of HSE06 on 19 crystals without moments, the electronic permittivity was typically 2% from the measured one, and at worst 35% too low."}, "notes": ["The indices and the reflectance, at normal incidence, hold well below the gap and above the vibrations, and the polarisability is by Clausius and Mossotti's relation. A single permittivity is a mean over directions, and the single index and the reflectance follow from the mean electronic permittivity. The principal indices are listed lowest first, and the birefringence is their spread.", "Tensors have x along a and y in the plane of a and b, and a Born tensor is that of the atom at its site's listed position, with a row for each direction of the field. An element's sites are numbered in the structure's order.", "The structure's stability wasn't tested in HSE06.", "The values leave out spin–orbit coupling.", "The remaining notes are on the crystal's structure and ground state.", "The gap in r²SCAN is typically 20 to 30% too narrow, by our tests."], "structure": {"cell": {"a": 4.063, "c": 20.671}, "sites": [["Sr", "2a", 0, 0, 0], ["Sr", "4e", 0, 0, 0.1857], ["Sn", "4e", 0, 0, 0.4011], ["O", "2b", 0, 0, 0.5], ["O", "4e", 0, 0, 0.3021], ["O", "8g", 0, 0.5, 0.097]], "relaxed_in": "r²SCAN", "starting_structure": "a calculated one from the Alexandria database"}, "values": {"electronic_permittivity": 3.58, "refractive_index": 1.89, "principal_refractive_indices": [1.888, 1.888, 1.899], "birefringence": 0.011, "reflectance_below_the_gap": 0.095, "electronic_polarisability_Å3_per_formula_unit": 18.8, "electronic_permittivity_tensor": [[3.57, 0, 0], [0, 3.57, 0], [0, 0, 3.61]], "born_charges_e": [{"site": "Sr1", "mean": 2.55, "tensor": [[2.58, 0, 0], [0, 2.58, 0], [0, 0, 2.5]]}, {"site": "Sr2", "mean": 2.48, "tensor": [[2.35, 0, 0], [0, 2.35, 0], [0, 0, 2.72]]}, {"site": "Sn", "mean": 4.19, "tensor": [[4.29, 0, 0], [0, 4.29, 0], [0, 0, 3.97]]}, {"site": "O1", "mean": -2.26, "tensor": [[-1.81, 0, 0], [0, -1.81, 0], [0, 0, -3.16]]}, {"site": "O2", "mean": -2.24, "tensor": [[-1.92, 0, 0], [0, -1.92, 0], [0, 0, -2.86]]}, {"site": "O3", "mean": -2.29, "tensor": [[-3.26, 0, 0], [0, -1.85, 0], [0, 0, -1.75]]}]}, "ground_state": {"method": "r²SCAN", "program": "dft", "energy_above_hull_meV_per_atom": 14, "magnetic_order": "none"}, "notes_on_the_results": {"notes": ["The remaining notes are on the crystal's structure and ground state.", "Another structure of this formula, one from the Materials Project in space group Cmcm, lies 13 meV per atom below the crystal."]}, "run_times": {"this_property": ["HSE06 single point (12 atoms, 25 k-points): 15 s on 16 vCPUs (Intel Xeon).", "HSE06 DFPT permittivity and Born charges with their ground state (12 atoms, 25 k-points, further k-points of its own for the field's response): 21 s on 16 vCPUs (AMD EPYC).", "Together these used 9.6 vCPU-minutes."]}}